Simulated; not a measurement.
{"formula": "CaGa2O4", "space_group": "Ama2", "property": "band gap", "method": {"name": "HSE06, without phonons or spin–orbit coupling, but for the values that name the coupling", "program": "dft"}, "values": {"band_gap_eV": 4.36, "gap_type": "direct", "valence_top_at": "Γ", "conduction_bottom_at": "Γ", "least_direct_gap_eV": 4.36, "band_gap_with_spin_orbit_eV": 4.37}, "structure": {"cell": {"a": 8.401, "b": 8.631, "c": 5.279}, "sites": [["Ca", "4b", 0.25, 0.0184, 0], ["Ga", "8c", 0.0525, 0.1807, 0.4501], ["O", "4a", 0, 0, 0.2836], ["O", "4b", 0.25, 0.2362, 0.323], ["O", "8c", 0.0662, 0.1675, 0.7941]], "relaxed_in": "r²SCAN", "starting_structure": "a calculated one from the Open Quantum Materials Database"}, "ground_state": {"method": "r²SCAN", "program": "dft", "energy_above_hull_meV_per_atom": 53, "band_gap_eV": 3.25, "magnetic_order": "none"}, "notes_on_the_results": {"notes": ["The gap with spin–orbit coupling is HSE06's, plus the 0.01 eV that the coupling adds to the gap in r²SCAN on this structure.", "The remaining notes are on the crystal's structure and ground state.", "The crystal lies 53 meV per atom above another structure of this formula, a measured one (COD 2002270) in space group Pna2_1."], "on_the_method": {"known_error": "In our tests on crystals other than halides to which it gave 4 to 6 eV, HSE06 missed 14 measured band gaps by 0.4 eV on average, nearly always too narrow, and 28 edges of absorption by as much, either way."}}, "run_times": {"this_property": ["HSE06 single point with band energies (14 atoms, 32 k-points, bands at 1 k-point): 36 s on 16 vCPUs (AMD EPYC).", "r²SCAN+SOC single point with band energies (14 atoms, 48 k-points, with a search for the band edges over many further k-points): 45 s on 16 vCPUs (AMD EPYC).", "Together these used 22 vCPU-minutes.", "Of these, the runs added for a study of the band edges with spin–orbit coupling (methods run: r²SCAN+SOC) used 12 vCPU-minutes.", "A calculation may also rest on runs that weren't added for it."]}}